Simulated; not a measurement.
{"formula": "AgZn2AlS4", "space_group": "I-42m", "property": "point defect", "of": {"defect": "Li on Zn's site"}, "method": {"name": "r²SCAN supercell at one k-point, searched from several starting structures in PBEsol, corrected for its size, and set against HSE06's band edges", "program": "VASP 6.6.1, with our DFT code for the band edges and the permittivity, and pydefect 0.10.1 for the correction", "known_error": "Twenty-four acceptors' levels were 0.26 eV from measured ones on average, and mostly too deep; formation energies were 0.5 eV off for Schottky and Frenkel pairs, nearly all in halides, and a like calculation of neutral oxygen vacancies was 0.8 eV off."}, "notes": ["Charges from +1 to −1 were calculated, in a supercell of 48 atoms whose images lie 10.2 Å apart. There, at one mean-value k-point, away from Γ, VASP relaxed six defect structures with PBEsol, and then, with r²SCAN, the best at each charge that the defect held. A relaxation stops, often at its first step in the second functional, once it is predicted to gain under 4 meV more in the first or 8 meV in the second, and that gain is counted. One that runs out of steps may have up to 50 meV left. The size correction (after Kumagai and Oba) uses a static permittivity of 8.1 to 8.3 by axis.", "The remaining notes are on the crystal's structure and ground state.", "r²SCAN puts Cu's and Ag's filled d levels too high, so such a compound's gap is typically 0.6 to 1.1 eV too narrow, and can close."], "caution": "Some of these results are doubtful; see the notes after them.", "structure": {"cell": {"a": 5.538, "c": 10.63}, "sites": [["Ag", "2a", 0, 0, 0], ["Zn", "4d", 0, 0.5, 0.25], ["Al", "2b", 0, 0, 0.5], ["S", "8i", 0.2292, 0.2292, 0.3711]], "relaxed_in": "r²SCAN", "starting_structure": "a calculated one from the Alexandria database"}, "values": {"host_band_gap_eV": 3.09, "stable_charges": [0, -1], "transition_levels": [{"charges": "0/-1", "above_valence_band_eV": 0.7, "below_conduction_band_eV": 2.39}], "formation_energy_with_fermi_level_at_valence_band_top_eV": {"+1": 1.53, "0": 0.74, "-1": 1.45}, "formation_energy_with_fermi_level_in_mid_gap_eV": -0.1, "growth_for_these_energies": {"favours_the_defect": "most", "chemical_potentials_from_elements_at_0_K_eV": {"Li": -2.42, "Zn": -1.93}, "in_equilibrium_with": ["the phases into which the crystal would decompose, in its place", "solid ZnS from the Materials Project", "solid AgS₂ (structure by analogy)", "solid Ag₂S from the Materials Project", "solid LiAgAl₂S₄ from OQMD"]}, "unpaired_electrons": {"0": 1, "-1": 0}}, "ground_state": {"method": "r²SCAN", "program": "our DFT code", "energy_above_hull_meV_per_atom": 13, "magnetic_order": "none"}, "notes_on_the_results": {"notes": ["Aligned by the mean electrostatic potential, HSE06's valence-band top lies 0.51 eV below r²SCAN's, and its conduction-band bottom 0.16 eV above r²SCAN's, whose gap is 2.41 eV with the supercell's settings. Unless it is said below, a deep level stays put while those edges move, so its depth changes by that edge's shift.", "At a charge of −1, it has 4 S at 2.40 Å, where Zn had 4 S at 2.35 Å. At a charge of 0, with one unpaired electron and 63% of the atoms' spin on three Ag and five S, it has 4 S at 2.40 to 2.44 Å, where Zn had 4 S at 2.35 Å.", "These energies put the crystal 13 meV per atom above its competing phases of other formulas, which is within the functional's error, so it is taken as level with them, which narrows the chemical potentials' range or fixes them.", "The following capture's numbers are only for information, and aren't settled, since its level may in truth be shallow. At a charge of 0 the defect can capture an electron from the conduction-band bottom, which frees 2.39 eV. The atoms then move, by 1.0 amu^½ Å in mass-weighted distance, and give 0.14 eV to phonons, so the emission peaks at 2.24 eV. Of that relaxation, 0.10 eV is the correction for the cell's size, mostly for the ions' polarisation beyond it. The motion and its forces are only those within the cell. They relax too little within the cell for the phonons' energy to be told from noise, but by a classical estimate the band is 0.20 eV wide at half its height at 300 K. As it came, that energy is 31 meV, for a Huang–Rhys factor of 4.6, which is only for information. The two states' parabolas cross 8.9 eV up, which is the classical barrier to capture without light. Any error in HSE06's gap passes into these energies.", "With the Fermi level less than 1.64 eV below the conduction-band bottom its energy is below zero, so it would form until it had pushed the Fermi level back.", "At a charge of +1, where it isn't stable, the last carriers may be the band's own, which only so small a cell holds near the defect. The depth of the level (0/−1) is nearly all the valence-band top's move to HSE06's and the size correction, so it may in truth be shallow. Only the nearest neighbours are listed, so longer bonds may be left out. HSE06 often makes so wide a gap too narrow, by a few tenths of an eV or, in the widest, by over 2 eV, so levels may lie further from one edge or both than is given, and one just inside the true gap may be missed. The edges' error also passes into the formation energies of charged states, and of those with a shallow or localised carrier."]}, "run_times": {"this_property": ["Our DFT code, r²SCAN single point (8 atoms, 75 k-points): 6 s on 4 vCPUs (AMD EPYC).", "Our DFT code, HSE06 single point with band energies (8 atoms, 75 k-points, bands at 3 k-points): 30 s on 16 vCPUs (AMD EPYC).", "Our DFT code, r²SCAN single point with band energies (8 atoms, 147 k-points, bands at 4 k-points): 8 s on 4 vCPUs (AMD EPYC).", "Our DFT code, r²SCAN DFPT Γ-point phonons, permittivity and Born charges with their ground state (8 atoms, 5×5×5 k-mesh, further k-points of its own for the field's response): 22 s on 16 vCPUs (AMD EPYC).", "pydefect, finite-size charge corrections, 13 runs: 3 to 4 s each on 4 vCPUs (AMD EPYC), summing to 43 s.", "Its runs, timed or not, include those on the perfect crystal, and any on an element, but not those behind its hull of competing phases."]}}